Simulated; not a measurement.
{"formula": "Y4CTe2Se", "space_group": "P2/m", "property": "band gap", "method": {"name": "HSE06, without phonons or spin–orbit coupling, but for the values that name the coupling", "program": "dft", "known_error": "In our tests HSE06 closed several narrow gaps, of up to 0.3 eV, and an optical one of 0.75 eV. A zero can also be false where the real crystal has a lower symmetry."}, "notes": ["The calculation keeps the crystal's symmetry, so it could miss a gap that needs orbitals or charges to order, or atoms to pair."], "values": {"band_gap_eV": 0.0, "band_gap_with_spin_orbit_eV": 0.0}, "structure": {"cell": {"a": 7.086, "b": 4.004, "c": 7.328, "beta": 108.3}, "sites": [["Y", "2m", 0.2282, 0, 0.7975], ["Y", "2n", 0.204, 0.5, 0.1954], ["C", "1a", 0, 0, 0], ["Te", "1f", 0, 0.5, 0.5], ["Te", "1g", 0.5, 0, 0.5], ["Se", "1e", 0.5, 0.5, 0]], "relaxed_in": "r²SCAN", "starting_structure": "a calculated one from the Alexandria database"}, "ground_state": {"method": "r²SCAN", "program": "dft", "energy_above_hull_meV_per_atom": 14, "band_gap_eV": 0.0, "band_gap_with_spin_orbit_eV": 0.0, "magnetic_order": "none"}, "notes_on_the_results": {"notes": ["When HSE06 is made self-consistent with spin–orbit coupling, there is still no gap."]}, "run_times": {"this_property": ["HSE06 single point with band energies (8 atoms, 80 k-points, bands at 6 k-points): 30 s on 16 vCPUs (AMD EPYC).", "r²SCAN+SOC single point with band energies (8 atoms, 140 k-points, with a search for the band edges over many further k-points): 20 s on 16 vCPUs (AMD EPYC).", "HSE06+SOC single point with band energies (8 atoms, 80 k-points, bands at 3 k-points): 3.1 min on 16 vCPUs (AMD EPYC).", "Together these used 63 vCPU-minutes."]}}